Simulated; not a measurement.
{"formula": "Hf2S", "space_group": "P6_3/mmc", "property": "orbital make-up of the electronic states", "method": {"name": "r²SCAN, with Löwdin's projections of the states", "program": "our DFT code", "known_error": "In our tests on 61 crystals, our DFT code and VASP agreed within 0.05 eV on a centre and 1 point on a share nine times in ten, but another choice of orbitals often changes a share by 10 to 60% of itself, and typically moves a centre by 0.1 eV, or by 0.3 for an early metal's d and 0.7 for a metal's p."}, "notes": ["Our DFT code projects the states on free atoms' orbitals, made orthogonal by Löwdin's method, and our own script averages over energy, so counts and shares are approximate.", "A shell's centre is the mean energy of the middle 80% of its filled states, over all its element's atoms, and its marks are the means around their 10% and 90% points. Its count includes its share of the bonds, so a formally empty shell has one too.", "Energies are from the Fermi level, and states are counted down to −17 eV. A shell may have gaps between its marks, so its centre is a mean and needn't be a level. Weight in a distant band can pull a mark far out, and the centre too.", "Densities of states are of both spins, and are converged to about 5%, except beside narrow peaks and in dips. Those at the Fermi level are averaged over about 0.1 eV, so beside a steep edge they take in its tail.", "The rest of the states lies in shells that aren't named, such as most elements' outer s, or in no orbital, as between the atoms. Most metals' empty p shells aren't projected on, so their neighbours' counts and shares take in part of that weight.", "These states are calculated without spin–orbit coupling, which would split Hf 5d."], "values": {"filled_shells": {"Hf 5d": {"electrons_per_atom": 3.0, "centre_eV": -2.6, "lower_mark_eV": -7.9, "upper_mark_eV": -0.8}, "S 3p": {"electrons_per_atom": 4.5, "centre_eV": -5.89, "lower_mark_eV": -7.5, "upper_mark_eV": -3.5}}, "states_at_the_fermi_level_per_eV_per_atom": 0.37, "mean_states_per_eV_per_atom_in_ranges_from_the_fermi_level": {"−1.5 to 0 eV": 0.5, "−0.3 to 0 eV": 0.26, "0 to 0.3 eV": 0.59, "0 to 1.5 eV": 0.8}, "shares_at_the_fermi_level_percent": {"Hf 5d": 89, "S 3p": 2, "the rest": 9}, "states_at_the_fermi_level_per_eV_per_atom_of_its_element": {"Hf 5d": 0.49, "S 3p": 0.021}}, "structure": {"cell": {"a": 3.381, "c": 11.739}, "sites": [["Hf", "4f", "1/3", "2/3", 0.1005], ["S", "2b", 0, 0, 0.25]], "relaxed_in": "r²SCAN", "starting_structure": "a calculated one from the Materials Project"}, "ground_state": {"method": "r²SCAN", "program": "our DFT code", "energy_above_hull_meV_per_atom": 0, "magnetic_order": "none"}, "notes_on_the_results": {"notes": ["Within 1.5 eV of the Fermi level the density of states, per eV and atom and averaged over about 0.1 eV, is highest (1.39) at −1.20 eV. It stays above half of that from −2.12 to −1.02 eV. Within 1.5 eV of the Fermi level it is lowest (0.18) at −0.45 eV."]}, "run_times": {"this_property": ["Our DFT code, r²SCAN single point with density of states (6 atoms, 432 k-points, 2,904-point k-mesh for the density of states): 16 s on 4 vCPUs (AMD EPYC)."]}}